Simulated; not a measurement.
{"formula": "Cu3Co9O16", "space_group": "Cm", "property": "electric field gradients and quadrupole couplings", "method": {"name": "r²SCAN+U (U = 3 eV on Cu and 2.3 eV on Co)", "program": "dft", "known_error": "In our tests on 74 crystals, none a known magnet or with a U, 83 quadrupole couplings lay typically 10% from the measured ones, but small ones can be far off, and in four salts with nearly degenerate d orbitals Fe's Mössbauer splittings were mostly 1.6 to 3 times too large."}, "notes": ["The gradients are for atoms at rest. Vzz is the tensor's principal value of largest size. A coupling is the size of eQVzz/h, for the isotope's tabulated quadrupole moment Q (Stone, IAEA, INDC(NDS)-0833, 2021). A site's number counts its element's sites in the structure's order.", "The remaining notes are on the crystal's structure and ground state.", "In our tests on ten oxides and oxychlorides of divalent Cu, the gap in r²SCAN with a U missed measured ones by 0.4 eV on average, and was from 1.0 too narrow to 0.4 too wide.", "r²SCAN+U can choose the wrong magnetic order, or give one to a crystal that really has none.", "Where Cu is beyond divalent, the gap and the moments can be false: r²SCAN with a U gave both to LaCuO₃, whose films are paramagnetic metals (Wang et al., arXiv:2504.07369, 2025).", "With a U, an order of the d orbitals can distort a crystal far more than it really does."], "caution": "Some of these results are doubtful; see the notes after them.", "values": {"sites": {"Cu1": {"Vzz_1e21_V_per_m2": -18.5, "asymmetry": 0.92, "Vzz_axis": "at 64° to its shortest bond (to O)", "isotope": "63Cu", "quadrupole_coupling_size_MHz": 98.5, "highest_NQR_line_MHz": 55.7}, "Cu2": {"Vzz_1e21_V_per_m2": -21.9, "asymmetry": 0.34, "Vzz_axis": "at 65° to its shortest bond (to O)", "isotope": "63Cu", "quadrupole_coupling_size_MHz": 116, "highest_NQR_line_MHz": 59.3}, "Cu3": {"Vzz_1e21_V_per_m2": -1.52, "asymmetry": 0.28, "Vzz_axis": "at 59° to its shortest bond (to O)", "isotope": "63Cu", "quadrupole_coupling_size_MHz": 8.09, "highest_NQR_line_MHz": 4.1}, "Co1": {"Vzz_1e21_V_per_m2": 2.15, "asymmetry": 0.54, "isotope": "59Co", "quadrupole_coupling_size_MHz": 21.8, "highest_NQR_line_MHz": 4.54}, "Co2": {"Vzz_1e21_V_per_m2": 2.41, "asymmetry": 0.06, "isotope": "59Co", "quadrupole_coupling_size_MHz": 24.5, "highest_NQR_line_MHz": 5.25}, "Co3": {"Vzz_1e21_V_per_m2": 0.76, "asymmetry": 0.7, "isotope": "59Co", "quadrupole_coupling_size_MHz": 7.69, "highest_NQR_line_MHz": 1.56}, "Co4": {"Vzz_1e21_V_per_m2": 2.54, "asymmetry": 0.89, "isotope": "59Co", "quadrupole_coupling_size_MHz": 25.8, "highest_NQR_line_MHz": 5.06}, "Co5": {"Vzz_1e21_V_per_m2": 0.7, "asymmetry": 0.18, "isotope": "59Co", "quadrupole_coupling_size_MHz": 7.07, "highest_NQR_line_MHz": 1.51}, "Co6": {"Vzz_1e21_V_per_m2": -1.53, "asymmetry": 0.32, "isotope": "59Co", "quadrupole_coupling_size_MHz": 15.5, "highest_NQR_line_MHz": 3.29}, "Co7": {"Vzz_1e21_V_per_m2": -1.67, "asymmetry": 0.55, "isotope": "59Co", "quadrupole_coupling_size_MHz": 17.0, "highest_NQR_line_MHz": 3.53}, "O1": {"Vzz_1e21_V_per_m2": 1.24, "asymmetry": 0.61, "isotope": "17O", "quadrupole_coupling_size_MHz": 0.77, "highest_NQR_line_MHz": 0.217}, "O2": {"Vzz_1e21_V_per_m2": 2.16, "asymmetry": 0.56, "isotope": "17O", "quadrupole_coupling_size_MHz": 1.34, "highest_NQR_line_MHz": 0.38}, "O3": {"Vzz_1e21_V_per_m2": -0.32, "asymmetry": 0.32, "isotope": "17O", "quadrupole_coupling_size_MHz": 0.196, "highest_NQR_line_MHz": 0.058}, "O4": {"Vzz_1e21_V_per_m2": 0.76, "asymmetry": 0.46, "isotope": "17O", "quadrupole_coupling_size_MHz": 0.472, "highest_NQR_line_MHz": 0.136}, "O5": {"Vzz_1e21_V_per_m2": -0.4, "asymmetry": 0.84, "isotope": "17O", "quadrupole_coupling_size_MHz": 0.248, "highest_NQR_line_MHz": 0.067}, "O6": {"Vzz_1e21_V_per_m2": 0.6, "asymmetry": 0.9, "isotope": "17O", "quadrupole_coupling_size_MHz": 0.372, "highest_NQR_line_MHz": 0.1}, "O7": {"Vzz_1e21_V_per_m2": -0.96, "asymmetry": 0.38, "isotope": "17O", "quadrupole_coupling_size_MHz": 0.596, "highest_NQR_line_MHz": 0.174}, "O8": {"Vzz_1e21_V_per_m2": 1.43, "asymmetry": 0.38, "isotope": "17O", "quadrupole_coupling_size_MHz": 0.886, "highest_NQR_line_MHz": 0.259}, "O9": {"Vzz_1e21_V_per_m2": -1.07, "asymmetry": 0.51, "isotope": "17O", "quadrupole_coupling_size_MHz": 0.663, "highest_NQR_line_MHz": 0.19}, "O10": {"Vzz_1e21_V_per_m2": 1.76, "asymmetry": 0.59, "isotope": "17O", "quadrupole_coupling_size_MHz": 1.09, "highest_NQR_line_MHz": 0.308}, "O11": {"Vzz_1e21_V_per_m2": 0.5, "asymmetry": 0.98, "isotope": "17O", "quadrupole_coupling_size_MHz": 0.307, "highest_NQR_line_MHz": 0.081}, "O12": {"Vzz_1e21_V_per_m2": 1.42, "asymmetry": 0.52, "isotope": "17O", "quadrupole_coupling_size_MHz": 0.882, "highest_NQR_line_MHz": 0.252}}}, "structure": {"cell": {"a": 9.747, "b": 5.793, "c": 9.777, "beta": 106.72}, "sites": [["Cu", "2a", 0, 0, 0], ["Cu", "2a", 0.1221, 0, 0.3762], ["Cu", "2a", 0.3053, 0, 0.9424], ["Co", "2a", 0.0538, 0, 0.6898], ["Co", "2a", 0.4935, 0, 0.5048], ["Co", "2a", 0.5566, 0, 0.194], ["Co", "2a", 0.6169, 0, 0.8811], ["Co", "2a", 0.8066, 0, 0.4425], ["Co", "4b", 0.3041, 0.2501, 0.69], ["Co", "4b", 0.3071, 0.2509, 0.1944], ["O", "2a", 0.1944, 0, 0.5852], ["O", "2a", 0.2, 0, 0.0891], ["O", "2a", 0.4104, 0, 0.7997], ["O", "2a", 0.4192, 0, 0.2977], ["O", "2a", 0.6938, 0, 0.0893], ["O", "2a", 0.7013, 0, 0.5779], ["O", "2a", 0.9112, 0, 0.303], ["O", "2a", 0.9131, 0, 0.7958], ["O", "4b", 0.1795, 0.2217, 0.8069], ["O", "4b", 0.1845, 0.287, 0.3163], ["O", "4b", 0.4261, 0.283, 0.5709], ["O", "4b", 0.4315, 0.22, 0.0753]], "relaxed_in": "r²SCAN+U (U = 3 eV on Cu and 2.3 eV on Co)", "starting_structure": "a calculated one from the Alexandria database"}, "ground_state": {"method": "r²SCAN+U", "program": "dft", "energy_above_hull_meV_per_atom": 18, "magnetic_order": "antiferromagnetic"}, "notes_on_the_results": {"notes": ["By Löwdin's projections, Cu1's d orbitals hold 9.27 electrons, and dxy + dx²−y² − (dxz + dyz)/2 − dz² is −0.55, with z along the axis of Vzz; Cu2's d orbitals hold 9.26 electrons, and dxy + dx²−y² − (dxz + dyz)/2 − dz² is −0.63, with z along the axis of Vzz; Cu3's d orbitals hold 9.08 electrons, and dxy + dx²−y² − (dxz + dyz)/2 − dz² is +0.04, with z along the axis of Vzz. These counts move charge from anions to cations, so they compare only between sites with like neighbours, and to about 0.03 electron. A positive imbalance makes Vzz more positive, but uneven p orbitals, which aren't counted, often outweigh it.", "The gradients are those of the magnetic state, whose order, uneven filling of the orbitals or slight distortion can give a site a gradient or an asymmetry that the structure's symmetry forbids. Where it makes a site's atoms differ, the largest is given. Vzz runs from −1.53 to −1.41 at Co6, from −1.67 to −1.17 at Co7, from −1.07 to −0.51 at O9, from −1.13 to +1.76 at O10, from +0.38 to +0.50 at O11 and from +1.25 to +1.42 at O12. An NQR line leaves out the hyperfine field of that order, which would split it.", "Where the asymmetry is near 1, Vzz's sign and axis say little.", "The remaining notes are on the crystal's structure and ground state.", "The crystal's relaxation began in space group R3m with 28 atoms in the primitive cell, and didn't keep that symmetry.", "Another structure of this formula, one from the Materials Project in space group C222, lies 12 meV per atom below the crystal.", "The electrons with a U may settle in several states, and this is the lowest that a search found in this cell."]}, "run_times": {"this_property": ["r²SCAN+U single point with electric field gradients (56 atoms, 96 k-points, spin-polarised): 63 min on 16 vCPUs (Intel Xeon).", "r²SCAN+U single point (56 atoms, 96 k-points, spin-polarised): 88 min on 16 vCPUs (Intel Xeon).", "Together these used 40 vCPU-hours."]}}